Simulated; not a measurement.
{"formula": "ZrSi2", "space_group": "Cmcm", "property": "plasma frequency and Fermi velocity", "method": {"name": "r²SCAN", "program": "The DFT code and BoltzTraP2 26.3.1", "known_error": "In our tests on 28 metals, its plasma frequencies missed the measured ones by 13% in the median and were mostly too high, most of all in the magnets Fe and FeSn, at 1.7 and 2.6 times the measured."}, "notes": ["BoltzTraP2 interpolated the bands from 908 irreducible k-points. The sums over the Fermi surface are at 300 K, without spin–orbit coupling. The plasma frequency is Drude's, unscreened. All electrons are taken to have one mean free path λ, which isn't calculated. Correlations that make electrons heavier are left out."], "values": {"plasma_frequency_eV": 3.74, "rms_fermi_velocity_1e5_m_per_s": 6.58, "resistivity_times_mean_free_path_1e-16_ohm_m2": 24.2, "lowest_plasma_frequency_eV": 2.67, "highest_plasma_frequency_eV": 4.36, "resistivity_times_mean_free_path_along_best_axis_1e-16_ohm_m2": 18.5, "resistivity_times_mean_free_path_along_worst_axis_1e-16_ohm_m2": 39.7}, "structure": {"cell": {"a": 3.684, "b": 14.891, "c": 3.666}, "sites": [["Zr", "4c", 0, 0.106, 0.25], ["Si", "4c", 0, 0.4484, 0.25], ["Si", "4c", 0, 0.7498, 0.25]], "relaxed_in": "r²SCAN", "starting_structure": "a measured one from the Crystallography Open Database"}, "ground_state": {"method": "r²SCAN", "program": "dft", "energy_above_hull_meV_per_atom": 0, "magnetic_order": "none"}, "notes_on_the_results": {"notes": ["The plasma frequency is 4.36 eV along c, 3.98 along a and 2.67 along b, with a root mean square of 3.74.", "The resistivity times λ is 18.5 × 10⁻¹⁶ Ω m² along c, 22.5 along a and 39.7 along b, with a harmonic mean of 24.2."]}, "run_times": {"this_property": ["r²SCAN single point with band energies (6 atoms, 448 k-points, bands at 152 k-points): 7 s on 4 vCPUs (AMD EPYC).", "r²SCAN single point with band energies, 4 runs (6 atoms, 448 k-points): from 5 s (bands at 335 k-points) to 11 s (bands at 908 k-points) on 16 vCPUs, summing to 31 s.", "BoltzTraP2, band interpolation and Boltzmann transport, 3 runs (6 atoms, 4 bands): from 5 s (152 irreducible k-points) to 8 s (908 irreducible k-points) on 4 vCPUs (AMD EPYC), summing to 19 s.", "Together these used 10 vCPU-minutes."]}}